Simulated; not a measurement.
{"series": "Added F atoms in amorphous In–Ga–Zn oxides in which Zn is 1/3 of the cations", "what_changes": "how much of the rest is Ga, in place of In, and the rate of cooling where the members' names differ in it", "about": "These values are gathered from the members' own records, and the series may have further members that aren't given here. A pair of members is compared in the methods that have both. The methods disagree on it if two put it in opposite orders, each by more than any stated margin, and it's otherwise too close to tell if one is within that margin. Signs are counted likewise. A percentage is null where the mean size is within the margin. Agreement between methods doesn't show that they're right.", "quantities": [{"quantity": "the mean over sites of the barrier of the lowest hop found at charge −1 (F moves to another place), in eV", "methods_and_checks": ["Plane-wave PAW DFT in our DFT code, in periodic amorphous cells of about 72 metal atoms that a learned potential quenched and r²SCAN relaxed. r²SCAN found the structures, and the hybrids are single points there. DD-PBE0 has 1/ε∞ of exact exchange, and HISS is a double range-separated hybrid. Each site is an O that was chosen at random, apart from its cell's others. \"HSE06, relaxed\" is no single point, but has each structure converged again in HSE06. At each charge DFT relaxed starting structures about the site. Where a first round of those gave a form of the wanted sort, with an even number of electrons, a learned potential proposed more. The lowest form of that sort was taken, which needn't be the lowest in the cell. Where hops were searched, it then settled, step by step, into any lower minimum that it reaches with its charge kept, either over less than 0.2 eV or, if that minimum is no hop away, by a way no higher than its lowest hop. The film wasn't annealed about it. Only the ion F⁻ was searched, between the film's atoms or in the place of an O that it pushes out. The first starts lay within about 3.5 Å of the chosen O, and were followed wherever they relaxed to. A hop moves the defect by over 1.5 Å, or changes which anions are bonded to each other. It keeps its charge all the way, and in r²SCAN has a barrier back of at least 0.15 eV. Ways on which the charge leaves for a band weren't aimed at, and don't count. A move of under 2.5 Å counts only if the ion both loses a metal and gains one. Changing places with an O was hardly searched. A hop may only cross the void that it's in, and leaving that can take several times as much, so the lowest doesn't show how mobile it is. A hop's barrier is r²SCAN's highest saddle over the start, with no zero-point energy or correction for images. Where it has several, those within 0.1 eV of that one were tested too, and some lower ones, as where its prefactor is large. Its rate adds the waiting time over any of them that lengthens the wait by a quarter or more in some method. An untested one may still be the slowest. A rate is along that one way, and counts no time in any minimum but the start. A hop's end may fall further. A single hop may be undone, so these aren't the activation energies of diffusion. A hop is a site's lowest of its sort in r²SCAN, even where the defect would sooner ionise. A site has no value where none of that sort was converged, and may have none where its search suggests a lower one, so those that have one needn't be typical. Nor has it one in a method in which the hop is shallow, with a filled level at its start or a counted saddle over the conduction edge or within 0.3 eV of it. Of a site's hops that end with the same sort of bonds among anions, only the lowest counts, and none does where a lower way was left unjoined. Two sites that lead to one form and hop count once. The methods share their sites, so they can agree on a difference that is only the sites' scatter. At 14 sites of seven such defects in two compositions, r²SCAN's search was repeated with about twice the starts and paths. Two, of F and Cl in an O's place, found lower starts and hadn't ended. Of the others' 14 lowest barriers, eight stayed within 0.05 eV, and six fell, by 3 to 23%, so a lower hop is often missed. Converged again in cells four times as large, in r²SCAN at the lower cutoff, 13 barriers moved by 0.06 eV (root mean square; 4% of their mean), and one of them by about 20%. Another, which moves 26 atoms, didn't converge there. At the same structures, 94 r²SCAN barriers, none of them O₂'s, differed in VASP by 0.05 eV (root mean square; 4% of their mean), and the oxide ion's by 9%. Against the RPA at the same structures, 131 barriers of F, Cl, N₂ and the oxide ion differed by 8% in r²SCAN, 4% in HSE06, 5% in DD-PBE0 and 14% in HISS (root mean squares, over their mean of 1.3 eV). These defects' prefactors weren't tested, and nor was the harmonic approximation. We know of no measured barrier or rate that is surely this defect's, so these values are unchecked."], "members": [{"member": "In:Ga:Zn = 2:0:1, cooled at 30 K/ps", "note": "Over 15 of 16 sites, with a standard error of about 0.11.", "r²SCAN": 0.96, "HSE06": 0.98, "DD-PBE0": 0.98, "HISS": 1.06, "HSE06, relaxed": 0.98}, {"member": "In:Ga:Zn = 5:1:3, cooled at 10 K/ps", "note": "Over 10 of 12 sites, with a standard error of about 0.12.", "r²SCAN": 0.93, "HSE06": 0.96, "DD-PBE0": 0.97, "HISS": 1.07, "HSE06, relaxed": 0.97}, {"member": "In:Ga:Zn = 3:1:2, cooled at 10 K/ps", "note": "Over 13 of 14 sites, with a standard error of about 0.13.", "r²SCAN": 0.99, "HSE06": 0.99, "DD-PBE0": 0.99, "HISS": 1.02, "HSE06, relaxed": 0.99}, {"member": "In:Ga:Zn = 4:2:3, cooled at 10 K/ps", "note": "Over 10 of 12 sites, with a standard error of about 0.19.", "r²SCAN": 1.33, "HSE06": 1.36, "DD-PBE0": 1.37, "HISS": 1.47, "HSE06, relaxed": 1.36}, {"member": "In:Ga:Zn = 1:1:1, cooled at 10 K/ps", "note": "Over 25 of 32 sites, with a standard error of about 0.08.", "r²SCAN": 0.97, "HSE06": 1.01, "DD-PBE0": 1.02, "HISS": 1.09, "HSE06, relaxed": 1.01}, {"member": "In:Ga:Zn = 1:3:2, cooled at 10 K/ps", "note": "Over 14 of 16 sites, with a standard error of about 0.09.", "r²SCAN": 1.08, "HSE06": 1.13, "DD-PBE0": 1.16, "HISS": 1.25, "HSE06, relaxed": 1.13}, {"member": "In:Ga:Zn = 0:2:1, cooled at 10 K/ps", "note": "Over 16 of 16 sites, with a standard error of about 0.09.", "r²SCAN": 0.7, "HSE06": 0.72, "DD-PBE0": 0.73, "HISS": 0.76, "HSE06, relaxed": 0.72}], "agreement": {"margin": 0.27, "all methods": {"on_each_member's_sign": {"agree": 7, "disagree": 0}, "on_each_pair's_order": {"agree": 6, "disagree": 0, "too_close_to_tell": 15}}, "HSE06 against r²SCAN": {"on_each_member's_sign": {"agree": 7, "disagree": 0}, "on_each_pair's_order": {"agree": 6, "disagree": 0, "too_close_to_tell": 15}, "mean_difference": 0.0271, "mean_absolute_difference_as_percent_of_the_mean_size": 2.7, "mean_absolute_difference_in_changes_between_members_as_percent_of_their_mean_size": null}, "DD-PBE0 against r²SCAN": {"on_each_member's_sign": {"agree": 7, "disagree": 0}, "on_each_pair's_order": {"agree": 6, "disagree": 0, "too_close_to_tell": 15}, "mean_difference": 0.0371, "mean_absolute_difference_as_percent_of_the_mean_size": 3.7, "mean_absolute_difference_in_changes_between_members_as_percent_of_their_mean_size": null}, "HISS against r²SCAN": {"on_each_member's_sign": {"agree": 7, "disagree": 0}, "on_each_pair's_order": {"agree": 6, "disagree": 0, "too_close_to_tell": 15}, "mean_difference": 0.109, "mean_absolute_difference_as_percent_of_the_mean_size": 10.9, "mean_absolute_difference_in_changes_between_members_as_percent_of_their_mean_size": null}, "HSE06, relaxed against r²SCAN": {"on_each_member's_sign": {"agree": 7, "disagree": 0}, "on_each_pair's_order": {"agree": 6, "disagree": 0, "too_close_to_tell": 15}, "mean_difference": 0.0286, "mean_absolute_difference_as_percent_of_the_mean_size": 2.9, "mean_absolute_difference_in_changes_between_members_as_percent_of_their_mean_size": null}}}, {"quantity": "the mean over sites of log10 of the rate per second of the lowest hop found at charge −1 (F moves to another place), at 400 °C", "methods_and_checks": ["Plane-wave PAW DFT in our DFT code, in periodic amorphous cells of about 72 metal atoms that a learned potential quenched and r²SCAN relaxed. r²SCAN found the structures, and the hybrids are single points there. DD-PBE0 has 1/ε∞ of exact exchange, and HISS is a double range-separated hybrid. Each site is an O that was chosen at random, apart from its cell's others. \"HSE06, relaxed\" is no single point, but has each structure converged again in HSE06. At each charge DFT relaxed starting structures about the site. Where a first round of those gave a form of the wanted sort, with an even number of electrons, a learned potential proposed more. The lowest form of that sort was taken, which needn't be the lowest in the cell. Where hops were searched, it then settled, step by step, into any lower minimum that it reaches with its charge kept, either over less than 0.2 eV or, if that minimum is no hop away, by a way no higher than its lowest hop. The film wasn't annealed about it. Only the ion F⁻ was searched, between the film's atoms or in the place of an O that it pushes out. The first starts lay within about 3.5 Å of the chosen O, and were followed wherever they relaxed to. A hop moves the defect by over 1.5 Å, or changes which anions are bonded to each other. It keeps its charge all the way, and in r²SCAN has a barrier back of at least 0.15 eV. Ways on which the charge leaves for a band weren't aimed at, and don't count. A move of under 2.5 Å counts only if the ion both loses a metal and gains one. Changing places with an O was hardly searched. A hop may only cross the void that it's in, and leaving that can take several times as much, so the lowest doesn't show how mobile it is. A hop's barrier is r²SCAN's highest saddle over the start, with no zero-point energy or correction for images. Where it has several, those within 0.1 eV of that one were tested too, and some lower ones, as where its prefactor is large. Its rate adds the waiting time over any of them that lengthens the wait by a quarter or more in some method. An untested one may still be the slowest. A rate is along that one way, and counts no time in any minimum but the start. A hop's end may fall further. A single hop may be undone, so these aren't the activation energies of diffusion. A hop is a site's lowest of its sort in r²SCAN, even where the defect would sooner ionise. A site has no value where none of that sort was converged, and may have none where its search suggests a lower one, so those that have one needn't be typical. Nor has it one in a method in which the hop is shallow, with a filled level at its start or a counted saddle over the conduction edge or within 0.3 eV of it. Of a site's hops that end with the same sort of bonds among anions, only the lowest counts, and none does where a lower way was left unjoined. Rates are from harmonic transition-state theory with quantum modes and no thermal expansion, times Skodje and Truhlar's tunnelling factor for a parabolic barrier. A prefactor is one saddle's rate divided by exp(−barrier/kT), so it includes the zero-point energy, which the barrier leaves out. Every method's rate has r²SCAN's prefactor, in which any other mode within 15 cm⁻¹ of zero counts as 15. Two sites that lead to one form and hop count once. The methods share their sites, so they can agree on a difference that is only the sites' scatter. At 14 sites of seven such defects in two compositions, r²SCAN's search was repeated with about twice the starts and paths. Two, of F and Cl in an O's place, found lower starts and hadn't ended. Of the others' 14 lowest barriers, eight stayed within 0.05 eV, and six fell, by 3 to 23%, so a lower hop is often missed. Converged again in cells four times as large, in r²SCAN at the lower cutoff, 13 barriers moved by 0.06 eV (root mean square; 4% of their mean), and one of them by about 20%. Another, which moves 26 atoms, didn't converge there. At the same structures, 94 r²SCAN barriers, none of them O₂'s, differed in VASP by 0.05 eV (root mean square; 4% of their mean), and the oxide ion's by 9%. Against the RPA at the same structures, 131 barriers of F, Cl, N₂ and the oxide ion differed by 8% in r²SCAN, 4% in HSE06, 5% in DD-PBE0 and 14% in HISS (root mean squares, over their mean of 1.3 eV). These defects' prefactors weren't tested, and nor was the harmonic approximation. We know of no measured barrier or rate that is surely this defect's, so these values are unchecked."], "members": [{"member": "In:Ga:Zn = 2:0:1, cooled at 30 K/ps", "note": "Over 15 of 16 sites, with a standard error of about 0.76.", "r²SCAN": 5.7, "HSE06": 5.5, "DD-PBE0": 5.6, "HISS": 5.0, "HSE06, relaxed": 5.6}, {"member": "In:Ga:Zn = 5:1:3, cooled at 10 K/ps", "note": "Over 10 of 12 sites, with a standard error of about 0.78.", "r²SCAN": 6.1, "HSE06": 5.9, "DD-PBE0": 5.9, "HISS": 5.1, "HSE06, relaxed": 5.9}, {"member": "In:Ga:Zn = 3:1:2, cooled at 10 K/ps", "note": "Over 13 of 14 sites, with a standard error of about 0.95.", "r²SCAN": 5.6, "HSE06": 5.6, "DD-PBE0": 5.6, "HISS": 5.3, "HSE06, relaxed": 5.6}, {"member": "In:Ga:Zn = 4:2:3, cooled at 10 K/ps", "note": "Over 8 of 12 sites, with a standard error of about 1.62. Those that have it needn't be typical.", "r²SCAN": 3.9, "HSE06": 3.6, "DD-PBE0": 3.5, "HISS": 2.7, "HSE06, relaxed": 3.6}, {"member": "In:Ga:Zn = 1:1:1, cooled at 10 K/ps", "note": "Over 24 of 32 sites, with a standard error of about 0.62.", "r²SCAN": 5.6, "HSE06": 5.2, "DD-PBE0": 5.1, "HISS": 4.6, "HSE06, relaxed": 5.2}, {"member": "In:Ga:Zn = 1:3:2, cooled at 10 K/ps", "note": "Over 14 of 16 sites, with a standard error of about 0.66.", "r²SCAN": 4.8, "HSE06": 4.5, "DD-PBE0": 4.3, "HISS": 3.6, "HSE06, relaxed": 4.5}, {"member": "In:Ga:Zn = 0:2:1, cooled at 10 K/ps", "note": "Over 16 of 16 sites, with a standard error of about 0.66.", "r²SCAN": 7.2, "HSE06": 7.1, "DD-PBE0": 6.9, "HISS": 6.8, "HSE06, relaxed": 7.1}], "agreement": {"margin": 2.29, "all methods": {"on_each_member's_sign": {"agree": 7, "disagree": 0}, "on_each_pair's_order": {"agree": 2, "disagree": 0, "too_close_to_tell": 19}}, "HSE06 against r²SCAN": {"on_each_member's_sign": {"agree": 7, "disagree": 0}, "on_each_pair's_order": {"agree": 2, "disagree": 0, "too_close_to_tell": 19}, "mean_difference": -0.214, "mean_absolute_difference_as_percent_of_the_mean_size": 3.9, "mean_absolute_difference_in_changes_between_members_as_percent_of_their_mean_size": null}, "DD-PBE0 against r²SCAN": {"on_each_member's_sign": {"agree": 7, "disagree": 0}, "on_each_pair's_order": {"agree": 2, "disagree": 0, "too_close_to_tell": 19}, "mean_difference": -0.286, "mean_absolute_difference_as_percent_of_the_mean_size": 5.1, "mean_absolute_difference_in_changes_between_members_as_percent_of_their_mean_size": null}, "HISS against r²SCAN": {"on_each_member's_sign": {"agree": 7, "disagree": 0}, "on_each_pair's_order": {"agree": 2, "disagree": 0, "too_close_to_tell": 19}, "mean_difference": -0.829, "mean_absolute_difference_as_percent_of_the_mean_size": 14.9, "mean_absolute_difference_in_changes_between_members_as_percent_of_their_mean_size": null}, "HSE06, relaxed against r²SCAN": {"on_each_member's_sign": {"agree": 7, "disagree": 0}, "on_each_pair's_order": {"agree": 2, "disagree": 0, "too_close_to_tell": 19}, "mean_difference": -0.2, "mean_absolute_difference_as_percent_of_the_mean_size": 3.6, "mean_absolute_difference_in_changes_between_members_as_percent_of_their_mean_size": null}}}, {"quantity": "the mean over sites of the formation energy at charge −1, in eV", "methods_and_checks": ["Plane-wave PAW DFT in our DFT code, in periodic amorphous cells of about 72 metal atoms that a learned potential quenched and r²SCAN relaxed. r²SCAN found the structures, and the hybrids are single points there. DD-PBE0 has 1/ε∞ of exact exchange, and HISS is a double range-separated hybrid. Each site is an O that was chosen at random, apart from its cell's others. \"HSE06, relaxed\" is no single point, but has each structure converged again in HSE06. At each charge DFT relaxed starting structures about the site. Where a first round of those gave a form of the wanted sort, with an even number of electrons, a learned potential proposed more. The lowest form of that sort was taken, which needn't be the lowest in the cell. Where hops were searched, it then settled, step by step, into any lower minimum that it reaches with its charge kept, either over less than 0.2 eV or, if that minimum is no hop away, by a way no higher than its lowest hop. The film wasn't annealed about it. Only the ion F⁻ was searched, between the film's atoms or in the place of an O that it pushes out. The first starts lay within about 3.5 Å of the chosen O, and were followed wherever they relaxed to. A formation energy has the Fermi level at the same method's conduction edge, counts F from ½F₂ at rest, and has Kumagai and Oba's correction for a charge's images. A site that has no such form, as one that traps nothing, has no value. Two sites that lead to one form count once. The methods share their sites, so they can agree on a difference that is only the sites' scatter. At 30 sites of ten such defects in three compositions, r²SCAN's search was repeated with up to twice the starts and other random shakes. Of their 55 forms, 51 kept their energy within 0.05 eV. The other four differed by 0.3 to 0.5 eV (20 to 35% of r²SCAN's mean gap), two each way, so a search can miss a lower form. In cells four times as large, relaxed again in r²SCAN at the lower cutoff and with no new search, 55 formation energies moved by 0.13 eV, and 39 levels by 0.12 (root mean squares; both about 9% of that gap). Those of charged added O, of two holes and of two trapped electrons moved by up to 0.5. At the same structures, 16 r²SCAN levels differed in VASP by 0.04 eV, and 47 formation energies by 0.08 (root mean squares; 3 and 6% of that gap). No energy or level of this defect in an amorphous film was compared with a measurement, so those and their trends with composition are unchecked. In crystals, the enthalpies of making ZnF₂ and GaF₃ from their metals' oxides and F₂, with O₂ given off, were compared with measured ones, at 298 K and with r²SCAN's harmonic modes. HSE06's were 2.5% off (0.05 eV for each F; a root mean square), within our bar of 0.2 eV, r²SCAN's and DD-PBE0's 3%, and HISS's 6%. HSE06's gap of amorphous InGaZnO₄ is 21% under measured ones, and DD-PBE0's and HISS's are 8 to 9% over."], "members": [{"member": "In:Ga:Zn = 2:0:1, cooled at 30 K/ps", "note": "Over 15 of 16 sites, with a standard error of about 0.07. Hops were searched at 16 sites, which lets a form settle lower.", "r²SCAN": -2.98, "HSE06": -2.89, "DD-PBE0": -3.18, "HISS": -3.57, "HSE06, relaxed": -2.91}, {"member": "In:Ga:Zn = 5:1:3, cooled at 10 K/ps", "note": "Over 12 of 12 sites, with a standard error of about 0.09. Hops were searched at 12 sites, which lets a form settle lower.", "r²SCAN": -2.91, "HSE06": -2.82, "DD-PBE0": -3.17, "HISS": -3.49, "HSE06, relaxed": -2.85}, {"member": "In:Ga:Zn = 3:1:2, cooled at 10 K/ps", "note": "Over 14 of 14 sites, with a standard error of about 0.07. Hops were searched at 13 sites, which lets a form settle lower.", "r²SCAN": -3.03, "HSE06": -2.98, "DD-PBE0": -3.35, "HISS": -3.67, "HSE06, relaxed": -3.0}, {"member": "In:Ga:Zn = 4:2:3, cooled at 10 K/ps", "note": "Over 11 of 12 sites, with a standard error of about 0.15. Hops were searched at 12 sites, which lets a form settle lower.", "r²SCAN": -3.19, "HSE06": -3.13, "DD-PBE0": -3.54, "HISS": -3.77, "HSE06, relaxed": -3.17}, {"member": "In:Ga:Zn = 1:1:1, cooled at 10 K/ps", "note": "Over 25 of 32 sites, with a standard error of about 0.05. Hops were searched at 30 sites, which lets a form settle lower.", "r²SCAN": -3.17, "HSE06": -3.16, "DD-PBE0": -3.61, "HISS": -3.82, "HSE06, relaxed": -3.19}, {"member": "In:Ga:Zn = 1:3:2, cooled at 10 K/ps", "note": "Over 14 of 16 sites, with a standard error of about 0.05. Hops were searched at 16 sites, which lets a form settle lower.", "r²SCAN": -3.42, "HSE06": -3.42, "DD-PBE0": -3.96, "HISS": -4.05, "HSE06, relaxed": -3.45}, {"member": "In:Ga:Zn = 0:2:1, cooled at 10 K/ps", "note": "Over 16 of 16 sites, with a standard error of about 0.08. Hops were searched at 16 sites, which lets a form settle lower.", "r²SCAN": -3.55, "HSE06": -3.59, "DD-PBE0": -4.22, "HISS": -4.18, "HSE06, relaxed": -3.61}], "agreement": {"margin": 0.22, "all methods": {"on_each_member's_sign": {"agree": 7, "disagree": 0}, "on_each_pair's_order": {"agree": 12, "disagree": 0, "too_close_to_tell": 9}}, "HSE06 against r²SCAN": {"on_each_member's_sign": {"agree": 7, "disagree": 0}, "on_each_pair's_order": {"agree": 12, "disagree": 0, "too_close_to_tell": 9}, "mean_difference": 0.0371, "mean_absolute_difference_as_percent_of_the_mean_size": 1.5, "mean_absolute_difference_in_changes_between_members_as_percent_of_their_mean_size": 20.9}, "DD-PBE0 against r²SCAN": {"on_each_member's_sign": {"agree": 7, "disagree": 0}, "on_each_pair's_order": {"agree": 12, "disagree": 0, "too_close_to_tell": 9}, "mean_difference": -0.397, "mean_absolute_difference_as_percent_of_the_mean_size": 12.5, "mean_absolute_difference_in_changes_between_members_as_percent_of_their_mean_size": 70.6}, "HISS against r²SCAN": {"on_each_member's_sign": {"agree": 7, "disagree": 0}, "on_each_pair's_order": {"agree": 12, "disagree": 0, "too_close_to_tell": 9}, "mean_difference": -0.614, "mean_absolute_difference_as_percent_of_the_mean_size": 19.3, "mean_absolute_difference_in_changes_between_members_as_percent_of_their_mean_size": 12.5}, "HSE06, relaxed against r²SCAN": {"on_each_member's_sign": {"agree": 7, "disagree": 0}, "on_each_pair's_order": {"agree": 12, "disagree": 0, "too_close_to_tell": 9}, "mean_difference": 0.01, "mean_absolute_difference_as_percent_of_the_mean_size": 1.3, "mean_absolute_difference_in_changes_between_members_as_percent_of_their_mean_size": 20.9}}}]}